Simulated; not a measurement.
{"formula": "Hf3Ni4Ge2Si2", "space_group": "Immm", "property": "relaxed structure and formation energy", "method": {"name": "r²SCAN", "program": "dft", "known_error": "On alloys and other crystals with few anions or none in our tests, it missed measured formation enthalpies by 0.05 eV per atom and volumes by 1.5% on average. Its competing phases and elements may have used any of our builds. Put on one zero, their energies agreed within 0.13 meV per atom in nine of ten, but about one magnetic run in fifty ended in another state."}, "notes": ["A learned potential took the relaxation's first steps, and DFT finished it. No distortion of lower symmetry was looked for, except any that an order of spins or orbitals brings, so the crystal may be unstable against one.", "The values with spin–orbit coupling rest on a further run, with no atom moved. All the others leave it out.", "The hull is built from a list of measured and predicted phases of these elements, in the same method. Most of those were relaxed by a learned potential and then loosely by DFT, which in a few left the potential's cell as it was.", "In our tests the cohesive energies of 22 transition metals missed by 0.4 eV per atom on average, and a compound carries its elements' errors in proportion.", "The states at the Fermi level are averaged over about 0.1 eV.", "A label such as Hf1 counts that element's sites, in the structure's order.", "Our list of phases has no other structure of this formula, so none was compared."], "structure": {"cell": {"a": 3.847, "b": 6.397, "c": 12.714}, "sites": [["Hf", "2a", 0, 0, 0], ["Hf", "4j", 0.5, 0, 0.3712], ["Ni", "8l", 0, 0.3011, 0.3191], ["Ge", "4h", 0, 0.2007, 0.5], ["Si", "4i", 0, 0, 0.2134]], "relaxed_in": "r²SCAN", "before_relaxation": {"source": "a calculated one from the Open Quantum Materials Database", "space_group": "Immm", "cell": {"a": 3.867, "b": 6.436, "c": 12.802}, "sites": [["Hf", "2a", 0, 0, 0], ["Hf", "4j", 0.5, 0, 0.3712], ["Ni", "8l", 0, 0.3013, 0.3199], ["Ge", "4h", 0, 0.2007, 0.5], ["Si", "4i", 0, 0, 0.2137]]}}, "values": {"formation_energy_eV_per_atom": -0.807, "energy_above_hull_meV_per_atom": 0, "cohesive_energy_eV_per_atom": 5.79, "band_gap_eV": 0.0, "states_at_fermi_level_per_eV_per_atom": 0.22, "unenhanced_sommerfeld_coefficient_mJ_per_K2_per_mol_of_atoms": 0.53, "density_g_per_cm3": 10.31, "volume_Å3_per_atom": 14.22, "magnetic_order": "none", "formation_energy_with_spin_orbit_eV_per_atom": -0.807, "band_gap_with_spin_orbit_eV": 0.0, "states_at_fermi_level_with_spin_orbit_per_eV_per_atom": 0.22, "dimensions_of_bonding": 3, "is_polar": false, "nearest_neighbours_Å": {"Ni–Si": 2.34, "Ni–Ge": 2.39, "Hf–Si": 2.71, "Hf–Ni": 2.73}, "neighbours": {"Hf1": "2 Si at 2.71 Å, 4 Ge at 2.71 Å, 8 Ni at 3.26 Å and 4 Hf at 3.59 Å", "Hf2": "6 Ni (2 at 2.73 and 4 at 2.80 Å), 2 Si at 2.78 Å, 4 Ge at 2.83 Å and 3 Hf (1 at 3.28 and 2 at 3.59 Å) [2 more Si at 3.37 Å]", "Ni": "3 Si (2 at 2.34 and 1 at 2.35 Å), 1 Ge at 2.39 Å, 3 Ni (1 at 2.54 and 2 at 2.69 Å) and 5 Hf (1 at 2.73, 2 at 2.80 and 2 at 3.26 Å)", "Ge": "2 Ni at 2.39 Å, 1 Ge at 2.57 Å and 6 Hf (2 at 2.71 and 4 at 2.83 Å)", "Si": "6 Ni (4 at 2.34 and 2 at 2.35 Å) and 3 Hf (1 at 2.71 and 2 at 2.78 Å)"}, "shortest_distances_of_other_pairs_Å": {"Ge–Si": 3.84, "Si–Si": 3.85}, "lowest_mixture_of_other_formulas": [{"formula": "HfNiGe", "space_group": "F-43m", "share_of_atoms": 0.462, "formation_energy_eV_per_atom": -0.802, "structure_is_by_analogy": true}, {"formula": "Hf3Ni4Si4", "space_group": "Immm", "share_of_atoms": 0.385, "formation_energy_eV_per_atom": -0.873, "structure_is_by_analogy": true}, {"formula": "HfNi5Si3", "space_group": "P2_1/m", "share_of_atoms": 0.126, "formation_energy_eV_per_atom": -0.676, "structure_is_from": "our own calculations"}, {"formula": "Ge", "share_of_atoms": 0.028}], "energy_above_that_mixture_meV_per_atom": -16}, "notes_on_the_results": {"notes": ["The formation energy is relative to hcp Hf, ferromagnetic fcc Ni, diamond Ge and diamond Si.", "The relaxed crystal is itself among the listed phases, one from OQMD.", "No lower state came from starting with parallel spins.", "It has no gap, as the valence and conduction bands overlap, by at least 0.44 eV.", "With spin–orbit coupling it has no gap, as the valence and conduction bands overlap by at least 0.38 eV. Without it there is none, as they overlap by at least 0.44 eV. The two overlaps come from different k-points, so a change in them needn't all be the coupling's."]}, "run_times": {"relaxation_and_ground_state": ["The learned potential PET-OMat, first guess at the structure, which DFT may not use (11 atoms): 8 s on 4 vCPUs (Intel Xeon).", "r²SCAN single point, 5 runs (11 atoms): from 12 s to 63 s (both of those: 192 k-points, spin-polarised, light settings) on 4 vCPUs, summing to 2.4 min.", "r²SCAN relaxation, 2 runs (11 atoms): 42 s (128 k-points, 5 steps) and 76 s (240 k-points, 4 steps) on 4 vCPUs (Intel Xeon).", "r²SCAN single point with band energies, 2 runs (11 atoms, 288 k-points): 19 s (bands at 35 k-points) and 41 s (bands at 233 k-points) on 4 vCPUs (Intel Xeon).", "r²SCAN single point with band energies (11 atoms, 288 k-points, bands at 768 k-points): 4 s on one H100 GPU.", "r²SCAN single point with band energies (11 atoms, 288 k-points, bands at 42 k-points): 5 s on 16 vCPUs (AMD EPYC).", "r²SCAN single point with density of states (11 atoms, 135 k-points, 1,080-point k-mesh for the density of states): 30 s on 4 vCPUs (Intel Xeon Platinum 8488C).", "r²SCAN+SOC single point with density of states (11 atoms, 135 k-points, 1,080-point k-mesh for the density of states): 2.0 min on 4 vCPUs (Intel Xeon 6975P-C).", "r²SCAN+SOC single point with band energies (11 atoms, 135 k-points, bands at 13 k-points): 18 s on 16 vCPUs (AMD EPYC).", "Together these used 38 vCPU-minutes and 4 s of an H100."]}}